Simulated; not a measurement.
{"formula": "AlF3", "space_group": "R-3c", "property": "a dopant's or impurity's charge states, levels and formation energy", "of": {"defect": "interstitial H"}, "series": ["Guests between the atoms in AlF3 (R-3c)", "H between the atoms in different crystals"], "results": {"r²SCAN": {"method": {"name": "r²SCAN supercell at one k-point, searched from several starting structures in PBEsol, corrected for its size, and set against HSE06's band edges, with the energies of the states that are stable or nearly so from a larger supercell of 152 atoms", "program": "VASP 6.6.1 for the supercells and the alignment of the band edges, and our DFT code for the host's permittivities, gap in HSE06 and competing phases, with our own scripts for the search, the relaxations and the size correction", "known_error": "As it's run here, 10 levels of interstitial hydrogen were 0.07 eV from measured ones on average, or 25% of their mean depth, and mostly too deep. The tests of the method as it's run here weren't blind: the calculation, and our rules for which values count, were refined after results on those cases had been seen, though nothing was fitted to them. With earlier builds and no larger supercell, a blind test passed our mark on hydrogen in eight semiconductors, whose depths were 0.07 eV from measured ones on average (17% of the mean depth). In wide gaps hydrogen came out deep where a shallow state is also seen. Formation energies were checked only for 8 interstitial 3d metals in Si, and were 0.43 eV (16%) from measured ones on average, and mostly too low.", "formation_energies": "They are VASP's, all lowered by 0.06 eV, which is our DFT code's difference from it on single points at a charge of +1, each with its own elements. That is because VASP's PAW files here are lighter."}, "values": {"host_band_gap_in_HSE06_eV": 10.52, "stable_charges": [1, 0, -1], "transition_levels": [{"charges": "+1/0", "above_valence_band_eV": 6.64, "below_conduction_band_eV": 3.87}, {"charges": "0/-1", "above_valence_band_eV": 8.03, "below_conduction_band_eV": 2.49}], "formation_energy_with_fermi_level_at_valence_band_top_eV": {"+1": -3.25, "0": 3.4, "-1": 11.42}, "formation_energy_with_fermi_level_in_mid_gap_eV": 2.01, "growth_for_these_energies": {"favours_the_defect": "most", "chemical_potentials_from_elements_at_0_K_eV": {"H": -0.71}, "in_equilibrium_with": ["H₂ gas at 1000 K and 1 bar"]}, "unpaired_electrons": {"+1": 0, "0": 1, "-1": 0}, "capture_of_a_carrier": {"charge_before": 0, "captures": "hole", "zero_phonon_line_eV": 6.64, "relaxation_energy_eV": 4.8, "mean_phonon_energy_meV": null, "huang_rhys_factor": null, "classical_barrier_to_nonradiative_capture_eV": null, "emission_peak_if_radiative_eV": 1.84, "emission_width_at_300_K_eV": 1.23}}, "bader_charges": {"method": "Bader's partition of r²SCAN's density in our DFT code, on VASP's structures and spins, in units of e. They are usually much smaller than formal charges.", "by_the_cell's_charge": {"+1": {"guest": 0.74, "nearest_neighbours": [{"element": "F", "count": 2, "mean_charge": -0.83, "in_the_perfect_crystal": -0.89}]}, "0": {"guest": 0.03, "nearest_neighbours": [{"element": "F", "count": 9, "mean_charge": -0.89, "in_the_perfect_crystal": -0.89}]}, "−1": {"guest": -0.76, "nearest_neighbours": [{"element": "Al", "count": 2, "mean_charge": 2.64, "in_the_perfect_crystal": 2.67}, {"element": "F", "count": 1, "mean_charge": -0.9, "in_the_perfect_crystal": -0.89}]}}}, "second_code": {"method": "Our DFT code repeated the stable states in r²SCAN as single points on VASP's structures and spins, with its own PAW files and its own energies of the elements. It then searched each for a lower electronic state, with the spin free and the atoms held. The structures, the band edges, any change in a larger supercell and any hydrogen-like estimate are taken from the first calculation, so those aren't checked.", "levels_above_valence_band": {"(+1/0)": {"VASP_eV": 6.64, "dft_eV": 6.71, "difference_as_percent_of_the_gap": 0.7}, "(0/−1)": {"VASP_eV": 8.03, "dft_eV": 7.96, "difference_as_percent_of_the_gap": -0.6}}, "formation_energy_from_the_elements_in_mid_gap": {"VASP_eV": 1.36, "dft_eV": 1.3, "difference_as_percent": -4.5}, "search_by_charge": {"+1": "It found no state more than 0.05 eV lower.", "0": "It found no state more than 0.05 eV lower.", "−1": "It found no state more than 0.05 eV lower."}}, "g0w0": {"method": "Our DFT code ran G₀W₀ from r²SCAN, without spin–orbit coupling, on the host's own cell, with a k-mesh of 3×3×3, and on the defect's closed shells, with the supercell's 64 sites and one k-point. A closed shell's quasiparticle gives the level with the atoms held, and our own code corrects that for the cell's size, taking its charge as a point. VASP's energy of the relaxation that follows is added where an electron leaves, and subtracted where one arrives. A level that takes several electrons at once is the mean of its steps. These levels weren't converged in the cell's size or checked against measurements, and a d or f level can depend strongly on the functional from which G₀W₀ starts.", "host's_gap_eV": 13.68, "levels": {"(+1/0)": {"r²SCAN's_level_as_percent_of_HSE06's_gap": 63, "G₀W₀'s_level_above_its_valence_band_eV": 9.18, "as_percent_of_its_gap": 67, "steps": [{"from_charge": 1, "to_charge": 0, "G₀W₀'s_level_with_the_atoms_held_eV": 13.24, "r²SCAN's_relaxation_energy_eV": 4.02, "change_in_a_larger_supercell_eV": -0.04}]}, "(0/−1)": {"r²SCAN's_level_as_percent_of_HSE06's_gap": 76, "G₀W₀'s_level_above_its_valence_band_eV": 9.79, "as_percent_of_its_gap": 72, "steps": [{"from_charge": -1, "to_charge": 0, "G₀W₀'s_level_with_the_atoms_held_eV": 5.01, "r²SCAN's_relaxation_energy_eV": 4.76, "change_in_a_larger_supercell_eV": 0.02}]}}}}, "HSE06": {"method": {"name": "HSE06 supercell at one k-point, with the atoms relaxed from where r²SCAN left them after a search in PBEsol, and corrected for its size, with r²SCAN's changes of energy in a larger supercell of 152 atoms", "program": "Our DFT code, after the semilocal runs in VASP 6.6.1, with our own scripts for the search, the relaxations and the size correction", "known_error": "As it's run here, 10 levels of interstitial hydrogen were 0.06 eV from measured ones on average, or 23% of their mean depth. The tests of the method as it's run here weren't blind: the calculation, and our rules for which values count, were refined after results on those cases had been seen, though nothing was fitted to them. With an earlier build of VASP, no larger supercell and the atoms held, a blind test passed our mark on hydrogen in eight semiconductors, whose depths were 0.09 eV from measured ones on average (20% of the mean depth). In wide gaps hydrogen came out deep where a shallow state is also seen."}, "values": {"host_band_gap_eV": 10.54, "stable_charges": [1, 0, -1], "transition_levels": [{"charges": "+1/0", "above_valence_band_eV": 6.87, "below_conduction_band_eV": 3.68}, {"charges": "0/-1", "above_valence_band_eV": 7.85, "below_conduction_band_eV": 2.7}], "capture_of_a_carrier": {"charge_before": 0, "captures": "hole", "zero_phonon_line_eV": 6.87, "relaxation_energy_eV": 5.23, "mean_phonon_energy_meV": null, "huang_rhys_factor": null, "classical_barrier_to_nonradiative_capture_eV": null, "emission_peak_if_radiative_eV": 1.63, "emission_width_at_300_K_eV": 1.29}}}, "DD-RSH-CAM": {"method": {"name": "DD-RSH-CAM supercell at one k-point, with the atoms relaxed from where r²SCAN left them after a search in PBEsol, and corrected for its size, with r²SCAN's changes of energy in a larger supercell of 152 atoms", "program": "Our DFT code, after the semilocal runs in VASP 6.6.1, with our own scripts for the search, the relaxations and the size correction", "known_error": "As it's run here, 10 levels of interstitial hydrogen were 0.18 eV from measured ones on average, or 67% of their mean depth, and mostly too deep. We count that as a miss. The tests of the method as it's run here weren't blind: the calculation, and our rules for which values count, were refined after results on those cases had been seen, though nothing was fitted to them. With an earlier build of VASP, no larger supercell and the atoms held, a blind test passed our mark on hydrogen in eight semiconductors, whose depths were 0.13 eV from measured ones on average (29% of the mean depth). In wide gaps hydrogen came out deep where a shallow state is also seen."}, "values": {"host_band_gap_eV": 15.53, "stable_charges": [1, 0, -1], "transition_levels": [{"charges": "+1/0", "above_valence_band_eV": 9.86, "below_conduction_band_eV": 5.67}, {"charges": "0/-1", "above_valence_band_eV": 11.53, "below_conduction_band_eV": 4.0}], "capture_of_a_carrier": {"charge_before": 0, "captures": "hole", "zero_phonon_line_eV": 9.86, "relaxation_energy_eV": 5.95, "mean_phonon_energy_meV": null, "huang_rhys_factor": null, "classical_barrier_to_nonradiative_capture_eV": null, "emission_peak_if_radiative_eV": 3.91, "emission_width_at_300_K_eV": 1.37}}}}, "agreement": "The functionals r²SCAN, HSE06 and DD-RSH-CAM agree that this defect can turn positive (a donor level) or negative (an acceptor level), and that it is stable at a charge of +1, 0 and −1. A level counts here however deep it is, and needn't dope the crystal. Of the levels that can be compared, (+1/0) differs most: r²SCAN, HSE06 and DD-RSH-CAM put it 63%, 65% and 63% of the way up their gaps, and differ by 2% of the gap. These results aren't independent: the hybrids start from r²SCAN's structures and spins, or from each other's, and try no other charge, and r²SCAN takes HSE06's band edges.", "formation_energy_from_the_elements_in_mid_gap": {"about": "The guest comes from its element at 0 K, and any atom that it replaces returns to its own, so no compound limits their chemical potentials. The Fermi level is in the middle of HSE06's gap, and each method has its own lowest charge there. The elements have r²SCAN's structures and magnetic orders in each method, but for weak moments and moves worth under 0.05 eV, and any change that r²SCAN found in a larger supercell is added in each. Unless it's noted otherwise, the r²SCAN and rev-vdW-DF2 values are VASP's, shifted by our DFT code's difference from it on single points in r²SCAN. The HSE06 value comes from the same code and supercells as its levels, with no dispersion forces. The rev-vdW-DF2 value comes from single points in VASP on r²SCAN's structures and spins, at each charge within 0.5 eV of the lowest in r²SCAN. HSE06's and rev-vdW-DF2's formation energies haven't been checked against measurements.", "r²SCAN": {"program": "VASP, shifted towards our DFT code", "charge": 1, "energy_eV": 1.3}, "HSE06": {"program": "our DFT code", "charge": 1, "energy_eV": 1.29, "by_charge_with_fermi_level_at_valence_band_top_eV": {"+1": -3.98, "0": 2.88, "−1": 10.73}}, "rev-vdW-DF2": {"program": "VASP, shifted towards our DFT code", "charge": 1, "energy_eV": 1.15}, "agreement": {"on_the_sign": "they agree", "spread_eV": 0.15, "spread_as_percent_of_the_mean_size": 12}}, "explaining_quantities": {"about": "These are for the first supercell, and the charges that came out stable, except those whose energy is only an estimate. Each functional relaxes from the last one's structure, and stops once it's predicted to gain under 8 meV more (16 in r²SCAN, after its first step), so distances may be a few hundredths of an Å off its own minimum, or still the last one's. One k-point can split bonds that should be equal, by as much as 6% for a soft centre in a narrow gap, and so a splitting of that size doesn't show a real distortion. A guest's move off its site may be false too. Orbitals are Kohn–Sham ones at the supercell's one k-point, which misses the band edges, and count from that functional's own valence-band top with no correction for the cell's charge, so they aren't transition levels. The nearest atoms needn't all be bonded.", "host_band_edges_on_r²SCAN's_structure_with_the_mean_potentials_aligned": {"r²SCAN": {"valence_band_top_eV": 0.0, "conduction_band_bottom_eV": 9.08}, "HSE06": {"valence_band_top_eV": -1.18, "conduction_band_bottom_eV": 9.34}}, "host_static_permittivity_in_r²SCAN_principal_values": [4.7, 4.7, 5.0], "r²SCAN": {"moments_and_shares": "within VASP's atomic spheres", "by_charge": {"+1": {"nearest_atoms_Å": {"F": [1.13, 1.19, 2.17, 2.18]}, "largest_move_of_a_host_atom_Å": 0.33, "the_cell's_moment_μB": 0, "highest_filled_orbital": {"eV": -0.05, "percent_on_the_guest": 0}, "lowest_empty_orbital": {"eV": 9.37, "percent_on_the_guest": 2}}, "0": {"no_atom_moved_in_this_functional": true, "nearest_atoms_Å": {"F": [2.12, 2.13, 2.13, 2.54, 2.54, 2.54, 2.55, 2.56, 2.56]}, "largest_move_of_a_host_atom_Å": 0.11, "the_cell's_moment_μB": 1, "moment_on_the_guest_μB": 0.4, "highest_filled_orbital": {"eV": 3.53, "percent_on_the_guest": 66}, "lowest_empty_orbital": {"eV": 8.38, "percent_on_the_guest": 56}}, "-1": {"nearest_atoms_Å": {"Al": [1.69, 1.69], "F": [2.06, 2.11]}, "largest_move_of_a_host_atom_Å": 0.85, "the_cell's_moment_μB": 0, "highest_filled_orbital": {"eV": 3.55, "percent_on_the_guest": 38}, "lowest_empty_orbital": {"eV": 9.84, "percent_on_the_guest": 1}}}}, "HSE06": {"moments_and_shares": "Hirshfeld's and Voronoi's, in our DFT code", "by_charge": {"+1": {"nearest_atoms_Å": {"F": [1.12, 1.18, 2.18, 2.18]}, "largest_move_of_a_host_atom_Å": 0.35, "the_cell's_moment_μB": 0, "highest_filled_orbital": {"eV": -0.06, "percent_on_the_guest": 0}, "lowest_empty_orbital": {"eV": 10.85, "percent_on_the_guest": 3}}, "0": {"no_atom_moved_in_this_functional": true, "nearest_atoms_Å": {"F": [2.13, 2.14, 2.14, 2.54, 2.54, 2.54, 2.55, 2.56, 2.56]}, "largest_move_of_a_host_atom_Å": 0.11, "the_cell's_moment_μB": 1, "moment_on_the_guest_μB": 0.67, "highest_filled_orbital": {"eV": 3.92, "percent_on_the_guest": 76}, "lowest_empty_orbital": {"eV": 10.13, "percent_on_the_guest": 57}}, "-1": {"nearest_atoms_Å": {"Al": [1.7, 1.7], "F": [2.07, 2.1]}, "largest_move_of_a_host_atom_Å": 0.85, "the_cell's_moment_μB": 0, "highest_filled_orbital": {"eV": 3.97, "percent_on_the_guest": 54}, "lowest_empty_orbital": {"eV": 11.3, "percent_on_the_guest": 1}}}}, "DD-RSH-CAM": {"moments_and_shares": "Hirshfeld's and Voronoi's, in our DFT code", "by_charge": {"+1": {"nearest_atoms_Å": {"F": [1.1, 1.17, 2.14, 2.14]}, "largest_move_of_a_host_atom_Å": 0.44, "the_cell's_moment_μB": 0, "highest_filled_orbital": {"eV": -0.07, "percent_on_the_guest": 0}, "lowest_empty_orbital": {"eV": 15.87, "percent_on_the_guest": 3}}, "0": {"nearest_atoms_Å": {"F": [2.22, 2.23, 2.23, 2.53, 2.53, 2.53, 2.53, 2.53, 2.53, 2.69, 2.7, 2.71]}, "largest_move_of_a_host_atom_Å": 0.07, "the_cell's_moment_μB": 1, "moment_on_the_guest_μB": 0.7, "highest_filled_orbital": {"eV": 4.46, "percent_on_the_guest": 81}, "lowest_empty_orbital": {"eV": 14.77, "percent_on_the_guest": 64}}, "-1": {"nearest_atoms_Å": {"Al": [1.73, 1.73], "F": [2.07, 2.13, 2.16]}, "largest_move_of_a_host_atom_Å": 0.92, "the_cell's_moment_μB": 0, "highest_filled_orbital": {"eV": 5.12, "percent_on_the_guest": 61}, "lowest_empty_orbital": {"eV": 16.26, "percent_on_the_guest": 1}}}}}, "structure": {"host": {"relaxed_in": "r²SCAN", "relaxed_by": "our DFT code", "cell": {"a": 4.884, "c": 12.484}, "sites": [["Al", "6b", 0, 0, 0], ["F", "18e", 0.4135, 0, 0.25]], "starting_structure": "a measured one from the Crystallography Open Database"}, "defect_in_r²SCAN": {"supercell_vectors_Å": [[-4.884, -8.459, 0.0], [-9.768, 0.0, 0.0], [-4.884, -2.82, -8.323]], "the_16_nearest_atoms_from_the_guest_by_charge_Å": {"+1": [["F", 0.61, -0.54, 0.79], ["F", -0.65, 0.56, -0.82], ["F", -0.2, -1.84, -1.14], ["F", 0.18, 1.87, 1.11], ["Al", 1.25, -2.21, -0.09], ["Al", -1.27, 2.23, 0.05], ["Al", 1.24, 0.83, 2.14], ["Al", -1.26, -0.78, -2.17], ["F", 2.22, -1.07, -1.06], ["F", -2.24, 1.1, 1.03], ["F", 2.59, 1.08, 1.01], ["F", -2.62, -1.05, -1.05], ["F", -0.19, 0.37, 3.09], ["F", 0.17, -0.34, -3.13], ["F", 0.19, -3.12, 1.0], ["F", -0.21, 3.15, -1.03]], "0": [["F", 2.12, 0.0, 0.0], ["F", -1.07, -1.84, 0.0], ["F", -1.07, 1.84, -0.01], ["F", 1.01, -1.06, -2.08], ["F", -1.44, 0.36, 2.07], ["F", 0.41, -1.42, 2.08], ["F", 1.02, 1.07, 2.08], ["F", -1.44, -0.35, -2.08], ["F", 0.41, 1.42, -2.09], ["F", 1.42, -2.47, 0.0], ["F", 1.42, 2.47, 0.0], ["F", -2.86, 0.0, 0.0], ["Al", 2.45, -1.41, -1.05], ["Al", -0.01, -2.83, 1.04], ["Al", 2.45, 1.42, 1.04], ["Al", -2.46, 1.42, 1.04]], "-1": [["Al", 1.48, 0.09, 0.82], ["Al", -0.57, 1.28, -0.95], ["F", 1.09, 1.75, -0.11], ["F", -2.06, 0.37, -0.25], ["F", 1.4, -1.61, 0.05], ["F", 0.3, -0.33, 2.17], ["F", -0.31, 0.0, -2.25], ["F", -1.18, 2.7, 0.01], ["F", 3.01, 0.27, -0.16], ["F", -2.15, -1.07, 1.92], ["F", 2.09, 1.37, 2.03], ["F", 0.24, -2.49, -2.11], ["F", 0.22, 2.43, -2.2], ["Al", -3.26, -0.04, 0.94], ["Al", -0.78, -1.44, 3.03], ["F", -0.35, -2.86, 1.99]]}}}, "notes": {"on all the methods": ["Charges from +1 to −1 were calculated, in a supercell of 64 atoms whose images lie 9.8 Å apart. There, at one mean-value k-point, away from Γ, VASP relaxed 37 defect structures with PBEsol, and then, with r²SCAN, the best at each charge that the defect held. A relaxation stops, often at its first step in the second functional, once it is predicted to gain under 4 meV more in the first or 8 meV in the second (16 after its first step), and that gain is counted. One that runs out of steps may have up to 50 meV left. The size correction (after Kumagai and Oba) uses a static permittivity of 4.7 to 5.0 by axis. Of the structures in PBEsol, 20 began from random places, at charges of +1, 0 and −1. Where PBEsol left other forms near the best there, the lowest few were relaxed in r²SCAN too. Last, six in PBEsol began from the best structure of a nearby charge. That stage found no clearly lower state that is counted.", "Only the nearest neighbours are listed, so longer bonds may be left out.", "Every value leaves out spin–orbit coupling, which in r²SCAN hardly changes the host's gap.", "The host was relaxed with its symmetry kept. On a coarser k-mesh that both codes took, VASP's gap with the supercell's PAW files differs from our DFT code's in HSE06 by −0.041 eV (−0.4%), and in DD-RSH-CAM by −0.172 eV (−1.1%). The conduction-band bottom is set by our DFT code's gap, so depths below it from VASP's cells would change by as much against VASP's own.", "DD-RSH-CAM's share of exact exchange comes from the electronic permittivity in r²SCAN, and wasn't made self-consistent. Fitted to the screening in the random-phase approximation on r²SCAN's bands, its inverse range is 1.55 Å⁻¹.", "The search can still miss a lower structure. In 91 settled defects of a random sample, twelve further random starting structures at each charge that they held lowered the least energy at some Fermi level by over 0.1 eV in 11, in r²SCAN's first supercell. The median of those falls was 0.4 eV (17% of the gap), and the largest 1.9 eV. Counting unstable charges too, 27 of 424 states fell by over 0.1 eV. This record's values include no such further random structures.", "To scale any error here, 0.1 eV is 0.95% of this crystal's gap in HSE06. The tests and other runs of ours that the methods' notes cite mostly used earlier builds of the programs."], "on r²SCAN": ["Aligned by the mean electrostatic potential, HSE06's valence-band top lies 1.18 eV below r²SCAN's, and its conduction-band bottom 0.26 eV above r²SCAN's, whose gap is 9.08 eV with the supercell's settings. Unless it is said below, a deep level stays put while those edges move, so its depth changes by that edge's shift.", "With r²SCAN, VASP also relaxed the states that are stable or nearly so in a larger supercell, of 152 atoms whose images lie 12.5 Å apart, and corrected them likewise. That changed their energies by +0.03 eV at +1, −0.01 eV at 0 and +0.01 eV at −1. The results include those changes, while the structures and the relaxation that follows a capture are the first cell's. Any other charge takes the change of the nearest one that was repeated. Counting from the valence-band top, the first cell alone gave (+1/0) at 6.68 eV; (0/−1) at 8.01 eV.", "At a charge of +1, it has 2 F at 1.13 to 1.19 Å. At a charge of 0, with one unpaired electron and 77% of the atoms' spin on one H, it has 9 F at 2.12 to 2.56 Å. At a charge of −1, it has 2 Al at 1.69 Å and 1 F at 2.06 Å, and one F atom has moved 0.8 Å away from it.", "At a charge of 0 the defect can capture a hole from the valence-band top, which frees 6.64 eV. The atoms then rearrange, by 3.6 amu^½ Å in mass-weighted distance, and give 4.80 eV to phonons, so the emission peaks at 1.84 eV. Of that relaxation, 0.71 eV is the correction for the cell's size, mostly for the ions' polarisation beyond it. The motion and its forces are only those within the cell. An atom moves by 1.5 Å or more, even to the nearest copy of the final structure. Any error in HSE06's gap passes into these energies. One pair of parabolas doesn't describe so long a move, so the phonons' energy, the Huang–Rhys factor and the barrier can't be trusted. The hole is taken from its band's edge, though by this method it first traps itself in this crystal, by 1.62 eV, which would lower the zero-phonon line by as much. In our tests of an earlier version of this method in GaN, emission peaks were 0.15 to 0.9 eV too low, or 4 to 26% of its gap.", "H₂ is taken as no richer than at 1000 K and 1 bar, and all else is at 0 K. With the Fermi level less than 3.25 eV above the valence-band top its energy is below zero, so it would form until it had pushed the Fermi level back.", "HSE06 often makes so wide a gap too narrow, by a few tenths of an eV or, in the widest, by over 2 eV, so levels may lie further from one edge or both than is given, and one just inside the true gap may be missed. The edges' error also passes into the formation energies of charged states, and of those with a shallow or localised carrier.", "The chemical potentials rest on energies at 0 K in r²SCAN, by our DFT code, of the elements, the host and any competing phases, each relaxed within its symmetry and searched for lower magnetic states in small cells. Those phases were picked from lists of known and predicted crystals by earlier calculations and learned potentials' estimates, so one may have been missed. Unmeasured cells that seem to be only the host with a little of the guest weren't counted."], "on HSE06": ["Our DFT code then relaxed the perfect cell and three of the defect's structures in HSE06, on the same lattice. The perfect cell's atoms moved by up to 0.01 Å, which gained 0.02 eV, and the defect's structures were given the same moves beforehand. The valence-band top and the gap of 10.54 eV are HSE06's by our DFT code for the crystal's own cell, whose atoms were relaxed likewise, but on a k-mesh and with its symmetry kept. That widened the gap by 0.03 eV.", "At each structure's end our DFT code searched for a lower electronic state, with the net spin free. The atoms were held in that search, so it can miss a state that is lower only once they have moved. For the states that count it found none more than 0.03 eV lower.", "With r²SCAN, VASP also relaxed the states that are stable or nearly so in a larger supercell, of 152 atoms whose images lie 12.5 Å apart, and corrected them likewise. That changed their energies by +0.03 eV at +1, −0.01 eV at 0 and +0.01 eV at −1. HSE06 wasn't run in that cell, and its energies at those charges are given the same changes. Any other charge takes the change of the nearest one that was repeated.", "As the Fermi level rises through the gap, the defect's charge goes from +1 to 0, then −1. (+1/0) lies 6.87 eV above the valence-band top and 3.68 eV below the conduction-band bottom. (0/−1) lies 7.85 eV above the valence-band top and 2.70 eV below the conduction-band bottom.", "Counting from the valence-band top, the study from r²SCAN's energies, in HSE06's gap of 10.52 eV on r²SCAN's structure, has (+1/0) at 6.64 eV; (0/−1) at 8.03 eV.", "At a charge of +1, it has 2 F at 1.12 to 1.18 Å. At a charge of 0, with one unpaired electron and 68% of the atoms' spin on one H, it has 9 F at 2.13 to 2.56 Å. At a charge of −1, it has 2 Al at 1.70 Å and 1 F at 2.07 Å, and one F atom has moved 0.9 Å away from it.", "The defect's own relaxation in HSE06 gained 0.01 eV at +1, 0.00 eV at 0 and 0.01 eV at −1.", "From H₂ gas at 1000 K and 1 bar, whatever else that would form, H⁺ costs −3.27 eV with the Fermi level at the valence-band top.", "At a charge of 0 the defect can capture a hole from the valence-band top, which frees 6.87 eV. The atoms then rearrange, by 3.7 amu^½ Å in mass-weighted distance, and give 5.23 eV to phonons, so the emission peaks at 1.63 eV. Of that relaxation, 0.72 eV is the correction for the cell's size, mostly for the ions' polarisation beyond it. The motion and its forces are only those within the cell. An atom moves by 1.5 Å or more, even to the nearest copy of the final structure. Any error in HSE06's gap passes into these energies. One pair of parabolas doesn't describe so long a move, so the phonons' energy, the Huang–Rhys factor and the barrier can't be trusted. This hybrid's light, as it's calculated here, wasn't checked against measurement.", "HSE06 often makes so wide a gap too narrow, by a few tenths of an eV or, in the widest, by over 2 eV, so levels may lie further from one edge or both than is given, and one just inside the true gap may be missed."], "on DD-RSH-CAM": ["Our DFT code then relaxed the perfect cell and three of the defect's structures in DD-RSH-CAM, on the same lattice. The perfect cell's atoms moved by up to 0.14 Å, which gained 0.98 eV, and the defect's structures were given the same moves beforehand. The valence-band top and the gap of 15.53 eV are DD-RSH-CAM's by our DFT code for the crystal's own cell, whose atoms were relaxed likewise, but on a k-mesh and with its symmetry kept. That widened the gap by 0.12 eV. DD-RSH-CAM's share of exact exchange falls from 100% at short range to 51% at long range, which is the inverse of the crystal's electronic permittivity, and is half way between at 0.3 Å.", "At each structure's end our DFT code searched for a lower electronic state, with the net spin free. The atoms were held in that search, so it can miss a state that is lower only once they have moved. For the states that count it found none more than 0.03 eV lower.", "With r²SCAN, VASP also relaxed the states that are stable or nearly so in a larger supercell, of 152 atoms whose images lie 12.5 Å apart, and corrected them likewise. That changed their energies by +0.03 eV at +1, −0.01 eV at 0 and +0.01 eV at −1. DD-RSH-CAM wasn't run in that cell, and its energies at those charges are given the same changes. Any other charge takes the change of the nearest one that was repeated.", "As the Fermi level rises through the gap, the defect's charge goes from +1 to 0, then −1. (+1/0) lies 9.86 eV above the valence-band top and 5.67 eV below the conduction-band bottom. (0/−1) lies 11.53 eV above the valence-band top and 4.00 eV below the conduction-band bottom.", "Counting from the valence-band top, the study from r²SCAN's energies, in HSE06's gap of 10.5 eV, has (+1/0) at 6.64 eV; (0/−1) at 8.03 eV. That puts (+1/0) 3.87 eV and (0/−1) 2.49 eV below HSE06's conduction-band bottom.", "At a charge of +1, it has 2 F at 1.10 to 1.17 Å. At a charge of 0, with one unpaired electron and 70% of the atoms' spin on one H, it has 12 F at 2.22 to 2.71 Å. At a charge of −1, it has 2 Al at 1.73 Å and 1 F at 2.07 Å, and one F atom has moved 0.9 Å away from it.", "The defect's own relaxation in DD-RSH-CAM gained 0.31 eV at +1, 0.01 eV at 0 and 0.15 eV at −1.", "From H₂ gas at 1000 K and 1 bar, whatever else that would form, H⁺ costs −6.43 eV with the Fermi level at the valence-band top.", "At a charge of 0 the defect can capture a hole from the valence-band top, which frees 9.86 eV. The atoms then rearrange, by 4.3 amu^½ Å in mass-weighted distance, and give 5.95 eV to phonons, so the emission peaks at 3.91 eV. Of that relaxation, 0.78 eV is the correction for the cell's size, mostly for the ions' polarisation beyond it. The motion and its forces are only those within the cell. An atom moves by 1.5 Å or more, even to the nearest copy of the final structure. Any error in DD-RSH-CAM's gap passes into these energies. One pair of parabolas doesn't describe so long a move, so the phonons' energy, the Huang–Rhys factor and the barrier can't be trusted. This hybrid's light, as it's calculated here, wasn't checked against measurement.", "In our tests on seven alkali halides, DD-RSH-CAM's gap was within 0.45 eV of the measured one in five, and 0.8 and 1.3 eV too wide in the two fluorides. So this gap may be too wide, and levels may lie nearer one edge or both than is given."]}, "run_times": ["HSE06 single point, with a search for lower states, in our DFT code, 2 runs (64 to 65 atoms): 89 to 109 s each on 8 vCPUs (AMD EPYC, Intel Xeon).", "HSE06 relaxation, with a search for lower states, in our DFT code, 2 runs (64 to 65 atoms): 100 to 224 s each on 8 vCPUs (Intel Xeon).", "HSE06 band edges of the host in our DFT code (8 atoms): 6 s on 16 vCPUs (AMD EPYC).", "HSE06 relaxation of the host's own cell in our DFT code (8 atoms): 19 s on 8 vCPUs (AMD EPYC).", "HSE06 band edges of the host in our DFT code (8 atoms): 10 s on 8 vCPUs (AMD EPYC).", "HSE06 relaxation, with a search for lower states, in our DFT code, 3 runs (65 atoms): 11 to 20 s each on one H200.", "DD-RSH-CAM single point, with a search for lower states, in our DFT code, 2 runs (64 to 65 atoms): 139 to 190 s each on 8 vCPUs (AMD EPYC, Intel Xeon).", "DD-RSH-CAM relaxation, with a search for lower states, in our DFT code, 3 runs (64 to 65 atoms): 182 to 526 s each on 8 vCPUs (AMD EPYC, Intel Xeon).", "DD-RSH-CAM band edges of the host in our DFT code (8 atoms): 11 s on 16 vCPUs (AMD EPYC).", "DD-RSH-CAM relaxation of the host's own cell in our DFT code (8 atoms): 32 s on 8 vCPUs (AMD EPYC).", "DD-RSH-CAM band edges of the host in our DFT code (8 atoms): 18 s on 8 vCPUs (AMD EPYC).", "DD-RSH-CAM relaxation, with a search for lower states, in our DFT code, 2 runs (65 atoms): 19 to 27 s each on one H200.", "HSE06 single point of a reference in our DFT code (2 atoms): 5 s on 8 vCPUs (AMD EPYC).", "DD-RSH-CAM single point of a reference in our DFT code (2 atoms): 8 s on 8 vCPUs (Intel Xeon).", "r²SCAN single point, with a search for lower states, in our DFT code, 4 runs (64 to 65 atoms): 21 to 34 s each on 8 vCPUs (AMD EPYC).", "r²SCAN single point of a reference in our DFT code (2 atoms): 7 s on 8 vCPUs (Intel Xeon).", "G₀W₀ of the host in our DFT code (8 atoms): 5 s on 16 vCPUs (AMD EPYC).", "G₀W₀ of a doped supercell in our DFT code, 2 runs (65 atoms): 95 s each on 16 vCPUs (Intel Xeon)."]}